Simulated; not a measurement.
{"formula": "La3FeAlS7", "space_group": "P6_3", "property": "barrier to an ion's migration", "of": {"ion": "Fe", "charge": 2, "mechanism": "interstitial", "path": "the easiest"}, "method": {"name": "r²SCAN in a supercell, on paths from nudged elastic bands in the learned potential PET-OMat", "program": "The DFT code, with UPET 0.3.1 and ASE 3.30 for the paths", "known_error": "For insulators' own interstitials we have compared only four barriers with measurements, and plain r²SCAN was 0.2 to 0.4 eV too low for F in three fluorites, and 0.06 for Ag in AgBr; none of those tests was on a magnet."}, "notes": ["For such a defect a potential can be much farther from DFT than for a simple ion in a salt.", "The remaining notes are on the crystal's structure and ground state.", "r²SCAN can choose the wrong magnetic order, or give one to a crystal that really has none."], "caution": "Some of these results are doubtful; see the notes after them.", "structure": {"cell": {"a": 10.193, "c": 6.088}, "sites": [["La", "6c", 0.1406, 0.3738, 0], ["Fe", "2a", 0, 0, 0.2927], ["Al", "2b", "1/3", "2/3", 0.4209], ["S", "2b", "1/3", "2/3", 0.7849], ["S", "6c", 0.0871, 0.2284, 0.5481], ["S", "6c", 0.1014, 0.5815, 0.2764]], "relaxed_in": "r²SCAN", "starting_structure": "a calculated one from the Materials Project"}, "values": {"barrier_eV": null}, "ground_state": {"method": "r²SCAN", "program": "dft", "energy_above_hull_meV_per_atom": 0, "magnetic_order": "antiferromagnetic", "kind_of_order_is_decided_in_this_method": false}, "notes_on_the_results": {"notes": ["No barrier is given, since with the charge of Fe as a simple ion, the supercell of one of the interstitial's forms has no gap left, so either that isn't its charge, a level of the interstitial's own is partly filled, or the supercell is too small.", "The search ran in the learned potential PET-OMat, in a supercell of 96 atoms that repeats every 11.9 Å, with the crystal's lattice held. The interstitial is made by adding Fe²⁺, against a uniform background charge.", "In PET-OMat the perfect supercell is slightly unstable: relaxed from small random shifts, its atoms end up to 0.21 Å from their sites, and its energy falls by 1.3 meV per atom, or 0.12 eV in all. The hops are those of the distorted supercell, with one of each kind standing for the rest.", "As the potential relaxes it in this supercell, without DFT, the interstitial can rest in several forms. Form A is a pair of Fe atoms 2.31 Å apart that share one Fe site. Form B, which is 0.33 eV higher, is at (0.63, 0.10, 0.09), with 4 S at 2.23 to 2.39 Å and 1 Al at 2.66 Å. Form C, which is 0.50 eV higher, is at (0.47, 0.11, 0.13), with 4 S at 2.28 to 2.32 Å and 1 Al at 2.65 Å. Form D, which is 0.69 eV higher, is at (0.05, 0.14, 0.19), with 3 S at 2.22 to 2.31 Å, 1 La at 2.86 Å and 2 Fe at 2.23 to 2.58 Å.", "Energies are counted from the interstitial's lowest form, and the potential's values, in the same supercell, are in brackets. Those values, all of the potential's other figures below and the lengths of the hops come from structures that the potential relaxed and DFT didn't. The interstitial's hop calculated in r²SCAN is one from form A to form A, in which 2 atoms move together, by 1.34 and 0.96 Å, with its saddle at 0.37 eV (0.02).", "DFT's steps broke off before they had settled the saddle at 0.37 eV, so that energy is only the last step's, and is no result. The potential's own energies, on structures that it relaxed and DFT didn't, give 0.02 eV in this supercell. Taken as they stand, DFT's give a path along c at 0.37 eV. That figure comes from a run that broke down, so it is no result.", "In the supercell the potential has 0.02 eV for the saddle that limits its own easiest path, and on the same structures, with no atom moved, a second potential, MACE-MPA-0, has 0.02 eV.", "The remaining notes are on the crystal's structure and ground state.", "The magnetic order is undecided, since the states that were compared may fill their orbitals differently.", "A distortion to a lower symmetry strains the crystal by up to 0.6% and shifts atoms by up to 0.04 Å, which is averaged out in the structure that is given.", "Without a U, the gap in r²SCAN of a compound with moments on an open d shell can be several times too narrow."]}, "run_times": {"this_property": ["The learned potential PET-OMat, relaxations and nudged elastic bands for an interstitial's hops, then single points of the smaller cell in MACE-MPA-0 (97 atoms, at least 25 paths, minima and saddles relaxed again with 289 atoms): 80 min on 16 vCPUs (AMD EPYC).", "The learned potential PET-OMat, finite-difference Hessian to precondition DFT's steps, 2 runs (97 atoms): 77 to 82 s each on 4 vCPUs (AMD EPYC).", "r²SCAN single point, 19 runs (97 atoms, 3 k-points, spin-polarised, charged cell): 49 s to 9.7 min each on 16 vCPUs, summing to 45 min.", "Together these used 33 vCPU-hours."]}}